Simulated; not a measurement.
{"formula": "Ca2ScMn6Si6", "space_group": "I4/mmm", "property": "plasma frequency and Fermi velocity", "method": {"name": "r²SCAN", "program": "The DFT code and BoltzTraP2 26.3.1", "known_error": "In our tests on 28 metals, its plasma frequencies missed the measured ones by 13% in the median and were mostly too high, most of all in the magnets Fe and FeSn, at 1.7 and 2.6 times the measured."}, "notes": ["BoltzTraP2 interpolated the bands from 218 irreducible k-points. The sums over the Fermi surface are at 300 K, without spin–orbit coupling. The plasma frequency is Drude's, unscreened. All electrons are taken to have one mean free path λ, which isn't calculated. Correlations that make electrons heavier are left out.", "These are the figures of the magnetic order that is given, and can change much with that order.", "The remaining notes are on the crystal's structure and ground state.", "r²SCAN can give a metal moments that are too large, or that the real one lacks, and can choose the wrong order.", "r²SCAN's large moments on Mn made several metals' volumes over 5% too large in our tests."], "structure": {"cell": {"a": 4.021, "c": 31.179}, "sites": [["Ca", "4e", 0, 0, 0.3346], ["Sc", "2a", 0, 0, 0], ["Mn", "4d", 0, 0.5, 0.25], ["Mn", "8g", 0, 0.5, 0.0808], ["Si", "4e", 0, 0, 0.1264], ["Si", "4e", 0, 0, 0.2043], ["Si", "4e", 0, 0, 0.4629]], "relaxed_in": "r²SCAN", "starting_structure": "a calculated one, made by putting other elements into a structure from the Materials Project or the Crystallography Open Database and relaxing it with the learned potential PET-OMat"}, "values": {"plasma_frequency_eV": 1.72, "rms_fermi_velocity_1e5_m_per_s": 1.85, "resistivity_times_mean_free_path_1e-16_ohm_m2": 33.4, "lowest_plasma_frequency_eV": 1.2, "highest_plasma_frequency_eV": 1.92, "resistivity_times_mean_free_path_along_best_axis_1e-16_ohm_m2": 26.9, "resistivity_times_mean_free_path_along_worst_axis_1e-16_ohm_m2": 64.8}, "ground_state": {"method": "r²SCAN", "program": "dft", "energy_above_hull_meV_per_atom": 31, "magnetic_order": "antiferromagnetic"}, "notes_on_the_results": {"notes": ["The plasma frequency is 1.92 eV in the ab plane and 1.20 along c, with a root mean square of 1.72. On their own k-mesh, these sums have 0.55 states per eV and atom at the Fermi level.", "The resistivity times λ is 26.9 × 10⁻¹⁶ Ω m² in the ab plane and 64.8 along c, with a harmonic mean of 33.4."]}, "run_times": {"this_property": ["r²SCAN single point with band energies, 5 runs (15 atoms, 400 k-points, spin-polarised): from 27 s (bands at 40 k-points) to 2.0 min (bands at 320 k-points) on 16 vCPUs (AMD EPYC), summing to 6.2 min.", "BoltzTraP2, band interpolation and Boltzmann transport, 3 runs (15 atoms, 20 bands): from 5 s (40 irreducible k-points) to 7 s (218 irreducible k-points) on 4 vCPUs (AMD EPYC), summing to 18 s.", "Together these used 1.7 vCPU-hours."]}}